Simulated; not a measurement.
{"formula": "FeGaF5", "space_group": "C2/m", "property": "phonon spectrum", "method": {"name": "harmonic phonons by finite displacements in r²SCAN+U", "program": "Our DFT code for the forces and phonopy 4.13 for the interpolation, with our own scripts for the force constants and sums", "known_error": "In our tests of r²SCAN, 11 of 136 crystals with a measured structure had an imaginary mode, and in 7 crystals whose lowest mode was at 20i to 73i cm⁻¹, VASP's lay within 9 cm⁻¹ of it."}, "notes": ["The force constants are from frozen waves at 8 distinct wavevectors, on a superlattice that is at least 10 Å across.", "In its magnetic state the force constants repeat in a cell 2 times the primitive one, in which modes are counted.", "The LO–TO splitting is from Born charges and ε∞ found by perturbation theory in our DFT code with PBEsol+U, on the crystal as relaxed in PBEsol+U, with a U of 3.5 eV on Fe, so the longitudinal modes and the highest frequency are less sure than the rest.", "The modes are counted in a larger cell than the crystal's primitive one, and each wave holds several of the crystal's own. So Γ, the zone's boundary and a wave that doubles the cell are here the larger cell's, and no frequency counts as the crystal's value at one of those.", "The dispersion's lines are in the reciprocal axes of the conventional cell, and run from Γ up to the wave that doubles the cell in which modes are counted, so each point also has the modes that are folded onto it. A point with * is interpolated, which is least sure for the lowest branches, and can make a real mode imaginary. At ζ = 0 the longitudinal modes have their shift for that direction. The moments make some equivalent directions unlike. Each line is only one of those, and its indices don't say which.", "A negative frequency is an imaginary one.", "Wavevectors q are in the reciprocal axes of the conventional cell.", "The remaining notes are on the crystal's structure and ground state.", "In our tests on five chlorides and bromides, the gap in r²SCAN with a U was up to 1.5 eV too narrow. We have tested no fluoride, whose gap may be several eV too narrow.", "r²SCAN+U can choose the wrong magnetic order, or give one to a crystal that really has none.", "With a U, an order of the d orbitals can distort a crystal far more than it really does."], "caution": "Some of these results are doubtful; see the notes after them.", "values": {"has_imaginary_modes": true, "most_imaginary_frequency_cm-1": -49, "most_imaginary_at": "q = (1, 0, −1/2), in the larger cell", "highest_frequency_cm-1": 710, "dispersion_in_the_larger_cell_cm-1": {"(ζ, 0, 0)": {"ζ = 0": [0, 0, 0, 13, 42, 90, 103, 110, 112, 119, 137, 156, 159, 182, 189, 195, 196, 197, 232, 234, 237, 258, 263, 267, 270, 271, 275, 278, 295, 299, 343, 389, 426, 461, 464, 471, 514, 578, 597, 658, 693, 695], "ζ = 1/2*": [-49, 40, 47, 52, 97, 100, 107, 113, 118, 125, 137, 141, 171, 178, 180, 185, 188, 207, 212, 232, 236, 239, 254, 257, 267, 268, 270, 296, 297, 324, 353, 389, 460, 464, 465, 470, 518, 573, 598, 658, 660, 686], "ζ = 1": [13, 42, 65, 67, 86, 110, 112, 112, 119, 136, 137, 156, 157, 170, 173, 180, 195, 197, 225, 231, 233, 234, 237, 258, 270, 271, 273, 278, 299, 305, 389, 396, 461, 464, 470, 512, 514, 574, 578, 607, 658, 695]}, "(0, ζ, 0)": {"ζ = 0": [0, 0, 0, 13, 42, 90, 110, 112, 119, 131, 136, 156, 157, 182, 188, 196, 197, 208, 232, 232, 234, 237, 258, 270, 270, 271, 275, 278, 299, 341, 372, 389, 426, 461, 464, 470, 514, 578, 578, 597, 695, 710], "ζ = 1/2*": [-49, 40, 47, 52, 97, 100, 107, 113, 118, 125, 137, 141, 171, 178, 180, 185, 188, 207, 212, 232, 236, 239, 254, 257, 267, 268, 270, 296, 297, 324, 353, 389, 460, 464, 465, 470, 518, 573, 598, 658, 660, 686], "ζ = 1": [13, 42, 65, 67, 86, 110, 112, 112, 119, 136, 137, 156, 157, 170, 173, 180, 195, 197, 225, 231, 233, 234, 237, 258, 270, 271, 273, 278, 299, 305, 389, 396, 461, 464, 470, 512, 514, 574, 578, 607, 658, 695]}, "(0, 0, ζ)": {"ζ = 0": [0, 0, 0, 13, 42, 90, 103, 110, 112, 119, 155, 156, 165, 182, 195, 196, 197, 198, 232, 234, 237, 250, 258, 263, 270, 271, 275, 278, 289, 299, 342, 389, 426, 461, 464, 505, 514, 578, 597, 647, 658, 695], "ζ = 1/4*": [-37, 45, 71, 72, 76, 98, 99, 117, 127, 129, 142, 156, 168, 172, 178, 178, 184, 192, 226, 238, 240, 243, 250, 264, 266, 269, 273, 296, 305, 325, 327, 388, 407, 421, 509, 509, 517, 575, 605, 639, 658, 689], "ζ = 1/2": [-49, 76, 85, 88, 91, 104, 117, 120, 124, 129, 138, 154, 175, 175, 176, 177, 185, 190, 213, 215, 241, 243, 246, 262, 264, 276, 277, 305, 309, 310, 348, 382, 389, 411, 515, 516, 527, 573, 619, 626, 658, 683]}}, "density_of_states": {"bin_width_cm-1": 40, "percent_of_modes": [1, 5, 11, 13, 9, 9, 14, 7, 4, 3, 3, 2, 4, 3, 5, 2, 1, 4], "percent_imaginary": 1.0}, "mean_frequency_cm-1": null, "zero_point_energy_meV_per_atom": null, "vibrational_entropy_J_per_K_mol_atoms": null, "isochoric_heat_capacity_J_per_K_mol_atoms": null}, "structure": {"cell": {"a": 9.65, "b": 3.709, "c": 6.259, "beta": 128.48}, "sites": [["Fe", "2a", 0, 0, 0], ["Ga", "2d", 0, 0.5, 0.5], ["F", "2c", 0, 0, 0.5], ["F", "4i", 0.2525, 0, 0.2934], ["F", "4i", 0.4752, 0, 0.1754]], "relaxed_in": "r²SCAN+U (U = 2.5 eV on Fe)", "starting_structure": "a calculated one from the Alexandria database"}, "ground_state": {"method": "r²SCAN+U", "program": "our DFT code", "energy_above_hull_meV_per_atom": 27, "magnetic_order": "antiferromagnetic"}, "notes_on_the_results": {"notes": ["There are imaginary modes at 2 of the 8 wavevectors that were calculated. The lowest calculated mode is 49i cm⁻¹ at q = (1, 0, −1/2). It has 100% of its kinetic energy on F. F moves furthest. So the crystal would distort at 0 K, unless zero-point motion prevents it. Heat can make such a structure stable, which harmonic phonons can't show.", "At Γ the optical modes are at 13, 42, 90, 103, 110, 112, 119, 137, 156, 157, 182, 188, 195, 196, 197, 232, 232, 234, 237, 258, 263, 270, 270, 271, 275, 278, 299, 341, 389, 426, 461, 464, 470, 514, 578, 578, 597, 658 and 695 cm⁻¹. That is without the field of a longitudinal wave, with which the highest is 710 cm⁻¹.", "On the zone's boundary, where a wave doubles the cell, the lowest mode at each point is 49i cm⁻¹ at q = (0, 0, 1/2), 49i cm⁻¹ at q = (1, 0, −1/2), 13 cm⁻¹ at q = (1, 0, 0), 60 cm⁻¹ at q = (1/4, 1/4, 0), 64 cm⁻¹ at q = (3/4, 1/4, 0), 66 cm⁻¹ at q = (1/4, 1/4, −1/2) and 66 cm⁻¹ at q = (3/4, 1/4, −1/2).", "The sums over the modes don't count as values, since they need every mode to be real. With every imaginary mode, which is 1.0% of all, taken as a real one of the same size, the sums over the zone give a mean frequency of 279 cm⁻¹, a zero-point energy of 51.9 meV per atom, and at 298 K an entropy of 25.3 and a heat capacity of 20.9 J/(K·mol of atoms).", "The forces are those of its calculated antiferromagnetic order at 0 K.", "Its d or f orbitals are ordered, and how its modes split depends on which of their states the search found.", "The remaining notes are on the crystal's structure and ground state.", "The crystal's relaxation began in space group C2/c with 14 atoms in the primitive cell, and ended within 0.03 Å of the higher symmetry of space group C2/m."]}, "run_times": {"this_property": ["Our DFT code, r²SCAN+U single point, 207 runs (spin-polarised): from 12 s (28 atoms, 48 k-points) to 2.0 min (56 atoms, 24 k-points) on 16 vCPUs, summing to 3.2 h.", "Our DFT code, PBEsol+U single point, 3 runs (28 atoms, spin-polarised): from 7 s (30 k-points) to 42 s (120 k-points) on 16 vCPUs, summing to 60 s.", "Our DFT code, PBEsol+U search for the lowest filling of the orbitals (28 atoms, 8 k-points, spin-polarised, light settings): 64 s on 4 vCPUs (Intel Xeon).", "Our DFT code, PBEsol+U relaxation (28 atoms, 30 k-points, spin-polarised, 22 steps): 65 s on 16 vCPUs (Intel Xeon).", "Our DFT code, PBEsol+U single point with band energies, 2 runs (28 atoms, 120 k-points, spin-polarised): 39 s (bands at 7 k-points) and 60 s (bands at 110 k-points) on 16 vCPUs (Intel Xeon).", "Our DFT code, PBEsol+U DFPT permittivity and Born charges with their ground state (28 atoms, 60 k-points, further k-points of its own for the field's response, spin-polarised): 1.8 min on 16 vCPUs (AMD EPYC).", "phonopy, phonon spectrum and thermal properties from given force constants (14 atoms): 19 s on 4 vCPUs (Intel Xeon).", "phonopy, phonon density of states from given force constants (14 atoms): 8 s on 4 vCPUs (Intel Xeon).", "phonopy, phonon dispersion from given force constants (14 atoms): 1 s on 4 vCPUs (Intel Xeon).", "Together these used 53 vCPU-hours."]}}